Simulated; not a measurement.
{"formula": "TbScO3", "space_group": "Pnma", "property": "relaxed structure and ground state", "method": {"name": "vdW-DF-cx", "program": "VASP 6.6.1", "in_general": "The crystal is relaxed with density functional theory in VASP, a plane-wave PAW code, using vdW-DF-cx, a nonlocal van der Waals functional, with spin. DFT starts from a learned potential's guess (PET-MAD or PET-OMat) where that lies near the starting structure, and from the starting structure too where the guess goes far. A few collinear magnetic orders are tried wherever a moment survives, and the relaxation keeps the starting symmetry unless such an order lowers it. All this is at 0 K, for perfectly ordered crystals, without zero-point energy, spin–orbit coupling or a Hubbard U. VASP gives the energies, forces and stresses, and our own optimiser moves the atoms and the cell, with the stress corrected for the finite cutoff.", "caveats": ["Holding 4f in the core can leave false steps in formation energy against La and Lu, which keep it in the valence. We haven't measured them in vdW-DF-cx. A frozen 4f shell overstates the lanthanides' contraction. In our r²SCAN tests against measured cells, insulators' volumes were typically 2% too large with Pr or Nd and 1 to 2% too small with Dy to Tm, against 0.5% too large with Y, La or Lu.", "Tb's filled 4f level can really lie above the anions' bands, and narrow the gap greatly. Tb₂O₃'s measured optical gap is 3.8 eV (quoted by Gillen et al., arXiv:1208.0503), while in our test HSE06 gave 5.1 with that shell frozen.", "Our PAW files hold the 4f electrons of Tb in the core, as those of a trivalent ion, so its 4f moments and levels are left out unless a method treats that shell by name."]}, "notes": ["Tb is calculated as trivalent, with its 4f electrons held in the core, so their moment and levels are left out."], "structure": {"cell": {"a": 5.718, "b": 7.874, "c": 5.416}, "sites": [["Tb", "4c", 0.0642, 0.25, 0.4803], ["Sc", "4a", 0, 0, 0], ["O", "4c", 0.4473, 0.25, 0.6265], ["O", "8d", 0.1941, 0.5658, 0.691]], "relaxed_in": "vdW-DF-cx", "starting_structure": "a measured one from the Crystallography Open Database", "before_relaxation": {"space_group": "Pnma", "cell": {"a": 5.729, "b": 7.917, "c": 5.465}, "sites": [["Tb", "4c", 0.0595, 0.25, 0.4836], ["Sc", "4a", 0, 0, 0], ["O", "4c", 0.4449, 0.25, 0.6202], ["O", "8d", 0.2007, 0.5564, 0.6918]]}}, "values": {"volume_Å3_per_atom": 12.19, "density_g_per_cm3": 6.86, "formation_energy_eV_per_atom": -3.717, "band_gap_eV": 4.52, "least_direct_gap_eV": 4.52, "magnetic_order_without_4f_moments": "none"}, "measured": ["Measured at an unlisted temperature: a = 5.729 Å, b = 7.917 Å and c = 5.465 Å (Liferovich and Mitchell, Journal of Solid State Chemistry 177, 2188, 2004; COD 1534045). The relaxed volume is 1.6% smaller. In the measured cell, the relaxed fractional coordinates put every atom within 0.09 Å of its measured place."], "notes_on_the_results": {"notes": ["Relaxed TbScO₃: space group Pnma, 20 atoms in the primitive cell, 12.19 Å³ per atom, 6.86 g/cm³", "Neighbours: Tb has 8 O at 2.23 to 2.83 Å [1 more O at 3.35 Å]. Sc has 6 O (2 at 2.07, 2 at 2.10 and 2 at 2.11 Å) [ScO₆ octahedron]. O1 has 2 Sc at 2.11 Å and 2 Tb at 2.23 and 2.33 Å. O2 has 2 Sc at 2.07 and 2.10 Å and 3 Tb (1 at 2.27, 1 at 2.54 and 1 at 2.83 Å). The shortest Tb–Sc distance is 3.18 Å, Tb–Tb 3.79 Å and Sc–Sc 3.94 Å.", "Formation energy: −3.717 eV per atom, from hcp Tb (space group P6_3/mmc), hcp Sc (space group P6_3/mmc) and O₂ molecules.", "Holding 4f in the core can leave false steps in formation energy against La and Lu, which keep it in the valence. We haven't measured them in vdW-DF-cx. A frozen 4f shell overstates the lanthanides' contraction. In our r²SCAN tests against measured cells, insulators' volumes were typically 2% too large with Pr or Nd and 1 to 2% too small with Dy to Tm, against 0.5% too large with Y, La or Lu. Tb's filled 4f level can really lie above the anions' bands, and narrow the gap greatly. Tb₂O₃'s measured optical gap is 3.8 eV (quoted by Gillen et al., arXiv:1208.0503), while in our test HSE06 gave 5.1 with that shell frozen.", "Magnetism: no moments survive from a start with parallel spins. Tb's 4f moment is left out, since its 4f electrons are held in the core.", "Band gap (vdW-DF-cx): 4.52 eV, direct, at Γ."]}, "run_times": {"this_calculation": ["VASP, vdW-DF-cx single point, 2 runs (20 atoms): 60 s (24 k-points, spin-polarised, light settings) and 93 s (90 k-points) on 32 vCPUs (Intel Xeon).", "The learned potential PET-OMat, finite-difference Hessian to precondition DFT's relaxation (20 atoms): 14 s on 4 vCPUs (AMD EPYC).", "VASP, vdW-DF-cx relaxation (20 atoms, 24 k-points, 3 steps): 2.2 min on 32 vCPUs (AMD EPYC).", "VASP, vdW-DF-cx single point with band energies (20 atoms, 36 k-points, bands at 74 k-points): 3.7 min on 32 vCPUs (Intel Xeon).", "Together these used 4.5 vCPU-hours."]}}